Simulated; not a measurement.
{"formula": "ScNbZn4", "space_group": "F-43m", "property": "relaxed structure and formation energy", "method": {"name": "r²SCAN", "program": "dft", "known_error": "On alloys and other crystals with few anions or none in our tests, it missed measured formation enthalpies by 0.05 eV per atom and volumes by 1.5% on average. Its competing phases and elements may have used any of our builds. Put on one zero, their energies agreed within 0.13 meV per atom in nine of ten, but about one magnetic run in fifty ended in another state."}, "notes": ["A learned potential took the relaxation's first steps, and DFT finished it. No distortion of lower symmetry was looked for, except any that an order of spins or orbitals brings, so the crystal may be unstable against one.", "The hull is built from a list of measured and predicted phases of these elements, in the same method. Most of those were relaxed by a learned potential and then loosely by DFT, which in a few left the potential's cell as it was.", "In our tests the cohesive energies of 22 transition metals missed by 0.4 eV per atom on average, and a compound carries its elements' errors in proportion.", "The states at the Fermi level are averaged over about 0.1 eV.", "The formation energy is relative to hcp Sc (ferromagnetic in r²SCAN, unlike the real metal; the moments lower that metal by about 40 meV per Sc atom), bcc Nb and hcp Zn.", "Our list of phases has no other structure of this formula, so none was compared.", "r²SCAN can give a metal moments that are too large, or that the real one lacks, and can choose the wrong order."], "structure": {"cell": {"a": 7.234}, "sites": [["Sc", "4a", 0, 0, 0], ["Nb", "4c", 0.25, 0.25, 0.25], ["Zn", "16e", 0.6243, 0.6243, 0.6243]], "relaxed_in": "r²SCAN", "before_relaxation": {"source": "a calculated one from the Alexandria database", "space_group": "F-43m", "cell": {"a": 7.291}, "sites": [["Sc", "4a", 0, 0, 0], ["Nb", "4c", 0.25, 0.25, 0.25], ["Zn", "16e", 0.6243, 0.6243, 0.6243]]}}, "values": {"formation_energy_eV_per_atom": -0.263, "energy_above_hull_meV_per_atom": 56, "cohesive_energy_eV_per_atom": 2.99, "band_gap_eV": 0.0, "states_at_fermi_level_per_eV_per_atom": 0.32, "unenhanced_sommerfeld_coefficient_mJ_per_K2_per_mol_of_atoms": 0.76, "density_g_per_cm3": 7.01, "volume_Å3_per_atom": 15.77, "magnetic_order": "ferromagnetic", "kind_of_order_is_decided_in_this_method": true, "net_moment_μB_per_formula_unit": 2.7, "dimensions_of_bonding": 3, "is_polar": false, "nearest_neighbours_Å": {"Zn–Zn": 2.54, "Nb–Zn": 3.0, "Sc–Zn": 3.0}, "neighbours": {"Sc": "12 Zn at 3.00 Å and 4 Nb at 3.13 Å", "Nb": "12 Zn at 3.00 Å and 4 Sc at 3.13 Å", "Zn": "6 Zn (3 at 2.54 and 3 at 2.57 Å), 3 Nb at 3.00 Å and 3 Sc at 3.00 Å [icosahedron]"}, "lowest_mixture_of_other_formulas": [{"formula": "NbZn2", "space_group": "P6_3/mmc", "share_of_atoms": 0.5, "formation_energy_eV_per_atom": -0.232, "structure_is_from": "the Materials Project"}, {"formula": "ScZn2", "space_group": "P6/mmm", "share_of_atoms": 0.5, "formation_energy_eV_per_atom": -0.407, "structure_is_by_analogy": true}], "energy_above_that_mixture_meV_per_atom": 56}, "run_times": {"relaxation_and_ground_state": ["The learned potential PET-MAD, first guess at the structure, which DFT may not use (6 atoms): 13 s on 4 vCPUs (AMD EPYC).", "r²SCAN single point, 7 runs: from 4 s (6 atoms, 8×8×8 k-mesh, light settings) to 17 s (12 atoms, 256 k-points, spin-polarised, light settings) on 4 vCPUs, summing to 73 s.", "r²SCAN single point, 4 runs (spin-polarised): from 9 s (12 atoms, 500 k-points) to 27 s (24 atoms, 256 k-points) on 16 vCPUs (AMD EPYC), summing to 68 s.", "r²SCAN relaxation (6 atoms, 432 k-points, spin-polarised, 4 steps): 13 s on 4 vCPUs (AMD EPYC).", "r²SCAN relaxation, 2 runs (spin-polarised, 4 steps): 11 s (12 atoms, 242 k-points) and 21 s (24 atoms, 121 k-points) on 16 vCPUs (AMD EPYC).", "r²SCAN single point with band energies (6 atoms, 1,024 k-points, bands at 96 k-points, spin-polarised): 29 s on 4 vCPUs (Intel Xeon).", "Together these used 35 vCPU-minutes."]}}